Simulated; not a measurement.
{"series": "Wet etching by water, with no further water molecules: Si–SiH₃, with H or SiH₃ on the centre", "what_changes": "the number of SiH₃ groups on the centre", "about": "These values are gathered from the members' own records, and the series may have further members that aren't given here. A pair of members is compared in the methods that have both. The methods disagree on it if two put it in opposite orders, each by more than any stated margin, and it's otherwise too close to tell if one is within that margin. Signs are counted likewise. A percentage is null where the mean size is within the margin. Agreement between methods doesn't show that they're right.", "quantities": [{"quantity": "the free-energy barrier at 25 °C, in kJ/mol, as the largest rise from the separate reactants, their complex or an intermediate", "methods_and_checks": ["Each cluster is a free molecule, whose name gives the bond that breaks after a dash, or as atoms 1 and 2 of its SMILES, and one step's rate isn't a film's etch rate. The functionals' values are def2-TZVPD single points by PySCF 2.15.1, in SMD water unless another continuum is named, on B3LYP-D4's structures, which a learned potential proposed, and with B3LYP-D4's vibrations. Any CCSD(T) is Psi4 1.11's DLPNO, with MP2's correction to the basis limit and ωB97M-V's solvation. The separate reactants are the cluster alone, and the etchant with its waters, each at 1 mol/L but for water, which is pure. Every method's barrier is along the path whose top is the lowest found by ωB97M-V, though it may start from a minimum beside that path, and every method's highest free energy is on that same path, which needn't be the lowest by the other methods. These calculations missed their check against measurements. ωB97M-V's barriers are 13 kJ/mol (17%) off on average for molecules in water, and order 49 of 53 clearly different pairs rightly, but its differences are about as far off as the measured ones are large. Against films' etch rates it's 27 kJ/mol (30%) off for Si, Ge and their compounds, and 44 (54%) too low for metals' oxides. It orders only 24 of 35 clear pairs of films rightly, and wrongly makes nitride faster than silica in dilute HF, and Ge slower than Si in H₂O₂."], "members": [{"member": "SiH₃–SiH₃", "note": "Direct. Its record lists a doubt.", "ωB97M-V": 174.1, "PBE0-D3(BJ)": 174.6, "r²SCAN-D4": 173.5, "LC-ωPBE-D3(BJ)": 191.1, "CCSD(T)": 186.3, "ωB97M-V in C-PCM": 177.0}, {"member": "SiH₂(SiH₃)–SiH₃", "note": "Direct.", "ωB97M-V": 176.2, "PBE0-D3(BJ)": 176.7, "r²SCAN-D4": 175.7, "LC-ωPBE-D3(BJ)": 193.2, "CCSD(T)": 189.3, "ωB97M-V in C-PCM": 179.3}, {"member": "SiH(SiH₃)₂–SiH₃", "note": "Direct.", "ωB97M-V": 180.4, "PBE0-D3(BJ)": 180.5, "r²SCAN-D4": 179.9, "LC-ωPBE-D3(BJ)": 196.9, "CCSD(T)": 194.2, "ωB97M-V in C-PCM": 183.6}], "agreement": {"margin": 4.0, "all methods": {"on_each_member's_sign": {"agree": 3, "disagree": 0}, "on_each_pair's_order": {"agree": 1, "disagree": 0, "too_close_to_tell": 2}}, "PBE0-D3(BJ) against ωB97M-V": {"on_each_member's_sign": {"agree": 3, "disagree": 0}, "on_each_pair's_order": {"agree": 1, "disagree": 0, "too_close_to_tell": 2}, "mean_difference": 0.367, "mean_absolute_difference_as_percent_of_the_mean_size": 0.2, "mean_absolute_difference_in_changes_between_members_as_percent_of_their_mean_size": 6.3}, "r²SCAN-D4 against ωB97M-V": {"on_each_member's_sign": {"agree": 3, "disagree": 0}, "on_each_pair's_order": {"agree": 2, "disagree": 0, "too_close_to_tell": 1}, "mean_difference": -0.533, "mean_absolute_difference_as_percent_of_the_mean_size": 0.3, "mean_absolute_difference_in_changes_between_members_as_percent_of_their_mean_size": 1.6}, "LC-ωPBE-D3(BJ) against ωB97M-V": {"on_each_member's_sign": {"agree": 3, "disagree": 0}, "on_each_pair's_order": {"agree": 1, "disagree": 0, "too_close_to_tell": 2}, "mean_difference": 16.8, "mean_absolute_difference_as_percent_of_the_mean_size": 9.5, "mean_absolute_difference_in_changes_between_members_as_percent_of_their_mean_size": 7.9}, "CCSD(T) against ωB97M-V": {"on_each_member's_sign": {"agree": 3, "disagree": 0}, "on_each_pair's_order": {"agree": 2, "disagree": 0, "too_close_to_tell": 1}, "mean_difference": 13.0, "mean_absolute_difference_as_percent_of_the_mean_size": 7.4, "mean_absolute_difference_in_changes_between_members_as_percent_of_their_mean_size": 25.4}, "ωB97M-V in C-PCM against ωB97M-V": {"on_each_member's_sign": {"agree": 3, "disagree": 0}, "on_each_pair's_order": {"agree": 2, "disagree": 0, "too_close_to_tell": 1}, "mean_difference": 3.07, "mean_absolute_difference_as_percent_of_the_mean_size": 1.7, "mean_absolute_difference_in_changes_between_members_as_percent_of_their_mean_size": 4.8}}}, {"quantity": "the path's highest free energy above the separate reactants at 25 °C, in kJ/mol", "methods_and_checks": ["Each cluster is a free molecule, whose name gives the bond that breaks after a dash, or as atoms 1 and 2 of its SMILES, and one step's rate isn't a film's etch rate. The functionals' values are def2-TZVPD single points by PySCF 2.15.1, in SMD water unless another continuum is named, on B3LYP-D4's structures, which a learned potential proposed, and with B3LYP-D4's vibrations. Any CCSD(T) is Psi4 1.11's DLPNO, with MP2's correction to the basis limit and ωB97M-V's solvation. The separate reactants are the cluster alone, and the etchant with its waters, each at 1 mol/L but for water, which is pure. Every method's barrier is along the path whose top is the lowest found by ωB97M-V, though it may start from a minimum beside that path, and every method's highest free energy is on that same path, which needn't be the lowest by the other methods. These calculations missed their check against measurements. ωB97M-V's barriers are 13 kJ/mol (17%) off on average for molecules in water, and order 49 of 53 clearly different pairs rightly, but its differences are about as far off as the measured ones are large. Against films' etch rates it's 27 kJ/mol (30%) off for Si, Ge and their compounds, and 44 (54%) too low for metals' oxides. It orders only 24 of 35 clear pairs of films rightly, and wrongly makes nitride faster than silica in dilute HF, and Ge slower than Si in H₂O₂."], "members": [{"member": "SiH₃–SiH₃", "ωB97M-V": 174.1, "PBE0-D3(BJ)": 174.6, "r²SCAN-D4": 173.5, "LC-ωPBE-D3(BJ)": 191.1, "CCSD(T)": 186.3, "ωB97M-V in C-PCM": 177.0}, {"member": "SiH₂(SiH₃)–SiH₃", "ωB97M-V": 176.2, "PBE0-D3(BJ)": 176.7, "r²SCAN-D4": 175.7, "LC-ωPBE-D3(BJ)": 193.2, "CCSD(T)": 189.3, "ωB97M-V in C-PCM": 179.3}, {"member": "SiH(SiH₃)₂–SiH₃", "ωB97M-V": 180.4, "PBE0-D3(BJ)": 180.5, "r²SCAN-D4": 179.9, "LC-ωPBE-D3(BJ)": 196.9, "CCSD(T)": 194.2, "ωB97M-V in C-PCM": 183.6}], "agreement": {"margin": 4.0, "all methods": {"on_each_member's_sign": {"agree": 3, "disagree": 0}, "on_each_pair's_order": {"agree": 1, "disagree": 0, "too_close_to_tell": 2}}, "PBE0-D3(BJ) against ωB97M-V": {"on_each_member's_sign": {"agree": 3, "disagree": 0}, "on_each_pair's_order": {"agree": 1, "disagree": 0, "too_close_to_tell": 2}, "mean_difference": 0.367, "mean_absolute_difference_as_percent_of_the_mean_size": 0.2, "mean_absolute_difference_in_changes_between_members_as_percent_of_their_mean_size": 6.3}, "r²SCAN-D4 against ωB97M-V": {"on_each_member's_sign": {"agree": 3, "disagree": 0}, "on_each_pair's_order": {"agree": 2, "disagree": 0, "too_close_to_tell": 1}, "mean_difference": -0.533, "mean_absolute_difference_as_percent_of_the_mean_size": 0.3, "mean_absolute_difference_in_changes_between_members_as_percent_of_their_mean_size": 1.6}, "LC-ωPBE-D3(BJ) against ωB97M-V": {"on_each_member's_sign": {"agree": 3, "disagree": 0}, "on_each_pair's_order": {"agree": 1, "disagree": 0, "too_close_to_tell": 2}, "mean_difference": 16.8, "mean_absolute_difference_as_percent_of_the_mean_size": 9.5, "mean_absolute_difference_in_changes_between_members_as_percent_of_their_mean_size": 7.9}, "CCSD(T) against ωB97M-V": {"on_each_member's_sign": {"agree": 3, "disagree": 0}, "on_each_pair's_order": {"agree": 2, "disagree": 0, "too_close_to_tell": 1}, "mean_difference": 13.0, "mean_absolute_difference_as_percent_of_the_mean_size": 7.4, "mean_absolute_difference_in_changes_between_members_as_percent_of_their_mean_size": 25.4}, "ωB97M-V in C-PCM against ωB97M-V": {"on_each_member's_sign": {"agree": 3, "disagree": 0}, "on_each_pair's_order": {"agree": 2, "disagree": 0, "too_close_to_tell": 1}, "mean_difference": 3.07, "mean_absolute_difference_as_percent_of_the_mean_size": 1.7, "mean_absolute_difference_in_changes_between_members_as_percent_of_their_mean_size": 4.8}}}, {"quantity": "the free energy of the whole reaction with the neutral reagent, between separate molecules with no explicit water at 25 °C, in kJ/mol", "methods_and_checks": ["Each cluster is a free molecule, whose name gives the bond that breaks after a dash, or as atoms 1 and 2 of its SMILES, and one step's rate isn't a film's etch rate. The functionals' values are def2-TZVPD single points by PySCF 2.15.1, in SMD water unless another continuum is named, on B3LYP-D4's structures, which a learned potential proposed, and with B3LYP-D4's vibrations. Any CCSD(T) is Psi4 1.11's DLPNO, with MP2's correction to the basis limit and ωB97M-V's solvation. The separate reactants are the cluster alone, and the etchant with its waters, each at 1 mol/L but for water, which is pure.", "Against eight measured equilibria, ωB97M-V's net reactions are 28 kJ/mol (109%) too favourable for the four in which HF replaces a borate's OH, and 6 (47%) off on average for the rest."], "members": [{"member": "SiH₃–SiH₃", "ωB97M-V": -83.8, "PBE0-D3(BJ)": -62.8, "r²SCAN-D4": -75.6, "LC-ωPBE-D3(BJ)": -70.0, "CCSD(T)": -78.4, "ωB97M-V in C-PCM": -87.9}, {"member": "SiH₂(SiH₃)–SiH₃", "ωB97M-V": -72.9, "PBE0-D3(BJ)": -51.1, "r²SCAN-D4": -63.9, "LC-ωPBE-D3(BJ)": -58.8, "CCSD(T)": -66.5, "ωB97M-V in C-PCM": -77.0}, {"member": "SiH(SiH₃)₂–SiH₃", "ωB97M-V": -60.4, "PBE0-D3(BJ)": -39.5, "r²SCAN-D4": -52.9, "LC-ωPBE-D3(BJ)": -45.9, "CCSD(T)": -53.1, "ωB97M-V in C-PCM": -64.4}], "agreement": {"margin": 4.0, "all methods": {"on_each_member's_sign": {"agree": 3, "disagree": 0}, "on_each_pair's_order": {"agree": 3, "disagree": 0}}, "PBE0-D3(BJ) against ωB97M-V": {"on_each_member's_sign": {"agree": 3, "disagree": 0}, "on_each_pair's_order": {"agree": 3, "disagree": 0}, "mean_difference": 21.2, "mean_absolute_difference_as_percent_of_the_mean_size": 29.3, "mean_absolute_difference_in_changes_between_members_as_percent_of_their_mean_size": 3.8}, "r²SCAN-D4 against ωB97M-V": {"on_each_member's_sign": {"agree": 3, "disagree": 0}, "on_each_pair's_order": {"agree": 3, "disagree": 0}, "mean_difference": 8.23, "mean_absolute_difference_as_percent_of_the_mean_size": 11.4, "mean_absolute_difference_in_changes_between_members_as_percent_of_their_mean_size": 6.4}, "LC-ωPBE-D3(BJ) against ωB97M-V": {"on_each_member's_sign": {"agree": 3, "disagree": 0}, "on_each_pair's_order": {"agree": 3, "disagree": 0}, "mean_difference": 14.1, "mean_absolute_difference_as_percent_of_the_mean_size": 19.5, "mean_absolute_difference_in_changes_between_members_as_percent_of_their_mean_size": 3.0}, "CCSD(T) against ωB97M-V": {"on_each_member's_sign": {"agree": 3, "disagree": 0}, "on_each_pair's_order": {"agree": 3, "disagree": 0}, "mean_difference": 6.37, "mean_absolute_difference_as_percent_of_the_mean_size": 8.8, "mean_absolute_difference_in_changes_between_members_as_percent_of_their_mean_size": 8.1}, "ωB97M-V in C-PCM against ωB97M-V": {"on_each_member's_sign": {"agree": 3, "disagree": 0}, "on_each_pair's_order": {"agree": 3, "disagree": 0}, "mean_difference": -4.07, "mean_absolute_difference_as_percent_of_the_mean_size": 5.6, "mean_absolute_difference_in_changes_between_members_as_percent_of_their_mean_size": 0.4}}}]}